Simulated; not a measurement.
{"formula": "K2TlVCl6", "space_group": "P-1", "property": "electric field gradients and quadrupole couplings", "method": {"name": "r²SCAN+U+rVV10 (U = 1 eV on V)", "program": "dft", "known_error": "In our tests on 74 crystals, none a known magnet or with a U, 83 quadrupole couplings lay typically 10% from the measured ones, but small ones can be far off, and in four salts with nearly degenerate d orbitals Fe's Mössbauer splittings were mostly 1.6 to 3 times too large."}, "notes": ["The gradients are for atoms at rest. Vzz is the tensor's principal value of largest size. A coupling is the size of eQVzz/h, for the isotope's tabulated quadrupole moment Q (Stone, IAEA, INDC(NDS)-0833, 2021). A site's number counts its element's sites in the structure's order.", "Spin–orbit coupling is left out, which can move the gradients at and beside Tl. In our tests it moved some heavy elements' by next to nothing, and Bi's in Bi₂Se₃ by over half.", "We haven't compared a gradient at Tl with measurement, so the known error doesn't cover it.", "The gradients are those of the magnetic state, whose order, uneven filling of the orbitals or slight distortion can give a site a gradient or an asymmetry that the structure's symmetry forbids. Where it makes a site's atoms differ, the largest is given. An NQR line leaves out the hyperfine field of that order, which would split it.", "The remaining notes are on the crystal's structure and ground state.", "In our tests on five chlorides and bromides, the gap in r²SCAN with a U was up to 1.5 eV too narrow.", "r²SCAN+U+rVV10 can choose the wrong magnetic order, or give one to a crystal that really has none.", "With a U, an order of the d orbitals can distort a crystal far more than it really does."], "caution": "The crystal's structure or ground state is in some doubt; see the notes after the results.", "values": {"sites": {"K": {"Vzz_1e21_V_per_m2": 0.98, "asymmetry": 0.6, "isotope": "39K", "quadrupole_coupling_size_MHz": 1.43, "highest_NQR_line_MHz": 0.76}, "Tl": {"Vzz_1e21_V_per_m2": 5.88, "asymmetry": 0.68}, "V": {"Vzz_1e21_V_per_m2": 7.33, "asymmetry": 0.38, "isotope": "51V", "quadrupole_coupling_size_MHz": 9.21, "highest_NQR_line_MHz": 1.95}, "Cl1": {"Vzz_1e21_V_per_m2": 9.16, "asymmetry": 0.22, "Vzz_axis": "towards a neighbouring V", "isotope": "35Cl", "quadrupole_coupling_size_MHz": 18.1, "highest_NQR_line_MHz": 9.12}, "Cl2": {"Vzz_1e21_V_per_m2": 9.11, "asymmetry": 0.2, "Vzz_axis": "towards a neighbouring V", "isotope": "35Cl", "quadrupole_coupling_size_MHz": 18.0, "highest_NQR_line_MHz": 9.06}, "Cl3": {"Vzz_1e21_V_per_m2": 9.59, "asymmetry": 0.15, "Vzz_axis": "towards a neighbouring V", "isotope": "35Cl", "quadrupole_coupling_size_MHz": 18.9, "highest_NQR_line_MHz": 9.51}}}, "structure": {"cell": {"a": 6.921, "b": 7.2, "c": 7.382, "alpha": 64.72, "beta": 64.28, "gamma": 64.22}, "sites": [["K", "2i", 0.263, 0.2535, 0.2711], ["Tl", "1a", 0, 0, 0], ["V", "1h", 0.5, 0.5, 0.5], ["Cl", "2i", 0.1846, 0.3681, 0.672], ["Cl", "2i", 0.2766, 0.8136, 0.6232], ["Cl", "2i", 0.3929, 0.686, 0.1833]], "relaxed_in": "r²SCAN+U+rVV10 (U = 1 eV on V)", "starting_structure": "a calculated one from the Alexandria database"}, "ground_state": {"method": "r²SCAN+U+rVV10", "program": "dft", "energy_above_hull_meV_per_atom": 43, "magnetic_order": "antiferromagnetic", "kind_of_order_is_decided_in_this_method": false}, "notes_on_the_results": {"notes": ["By Löwdin's projections, Cl1's p orbital along the axis of Vzz holds 1.73 electrons, and the two across it 1.91 each on average; Cl2's p orbital along the axis of Vzz holds 1.74 electrons, and the two across it 1.92 each on average; Cl3's p orbital along the axis of Vzz holds 1.74 electrons, and the two across it 1.92 each on average. These counts move charge from anions to cations, so they compare only between sites with like neighbours, and to about 0.03 electron. In our tests an imbalance of under 0.2 electron followed the gradient poorly.", "The remaining notes are on the crystal's structure and ground state.", "The crystal's relaxation began in space group R-3 with 10 atoms in the primitive cell, and didn't keep that symmetry.", "The magnetic order is undecided, since the lowest states are too close to rank with confidence.", "The gap depends on the order: in r²SCAN+U+rVV10 and on the same k-points, another state, with a net moment of 2.0 μB per formula unit, has a gap that is 0.15 eV narrower.", "The electrons with a U may settle in several states, and this is the lowest that a search found in this cell."]}, "run_times": {"this_property": ["r²SCAN+U+rVV10 single point with electric field gradients (20 atoms, 72 k-points, spin-polarised): 26 s on 16 vCPUs (AMD EPYC).", "r²SCAN+U+rVV10 single point (20 atoms, 72 k-points, spin-polarised): 33 s on 16 vCPUs (AMD EPYC).", "Together these used 16 vCPU-minutes."]}}